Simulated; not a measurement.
{"material": "amorphous SiO₂/largely crystalline HfO₂ with an oxide layer of 50% Sn and 50% W, at 10.9×10¹⁴ cations/cm²", "family": "thinner and thicker dipole layers between amorphous silica and largely crystalline hafnia", "design": {"dopant": "W", "codopant": "Sn", "share": 50, "cations": 12}, "added_cations_1e14_per_cm2": {"Sn": 5.44, "W": 5.44}, "method": "Learned potentials made this structure. NEP89 quenched the two films, and PET-MAD relaxed them, and then, with every mass set to 25 u, melted the middle of the stack at 5000 K, held it at 3200 K for 4.5 ps, cooled it to 1400 K in 9 ps and then to 100 K, and relaxed it. r²SCAN at 500 eV (PAW, Γ point, dipole correction) then relaxed it for up to 12 steps, towards 0.12 eV/Å. Atoms tagged 0 stayed where the potentials put them, and those tagged 2 moved as one body. The undoped stacks' and crystalline oxides' values were calculated beforehand in the DFT code, with the same PAW files. A threshold shift is the vacuum step of a blank, which is the same stack with a layer of HfO₂, less this stack's. The blank's layer has as many cations as this one. What HSE06 adds to the blank is taken from a blank with eight. No cell was tested for whether bonds still join the silica to the hafnia.", "check_against_measurements": "At this dose the method failed its check. With La, Al and Y, mean shifts from the blank were 0.37 V off, where predicting no shift gives 0.29, though the three came out in the measured order. From the stack with no layer, which wasn't the check's zero, they were 0.20 V off. The measured values were interpolated or scaled from other doses, and the other elements and quantities are unchecked at this one. No measured shift was compared for Sn. No measured shift was compared for W.", "limits": "There is no silicon channel, gate metal or fixed charge, and the layer was put at the interface by hand. The potentials have no explicit long-range electrostatics. PET-MAD's energies favour large dipoles more than r²SCAN's do, so it probably exaggerates differences between layers. The slab's free faces can set its gap. The melt's height is fixed by an assumed volume for each oxide, which the added thickness mostly repeats.", "note": "This is one small glass. Its step scatters from glass to glass by 0.6 to 1.2 V, depending on the layer, so only the mean of many is a prediction. A state's shares are as the DFT code divides it among the atoms, and another division would give other shares.", "zero_of_the_shifts": "The blank only adds HfO₂ to HfO₂, which should shift nothing, yet its vacuum step lies 0.41 ± 0.05 V from that of the stack with no layer, for an unknown cause. So the zero of these shifts is unsure by about that much, and those from the blank were mostly more negative than the measured ones.", "threshold_shift_of_all_cells_V": {"mean": -0.424, "standard_error": 0.084, "cells": 115, "mean_from_the_stack_with_no_layer": -0.031}, "r2SCAN": {"vacuum_step_hafnia_less_silica_eV": -1.619, "slab_gap_eV": 2.92, "highest_filled_state_shares": {"O": 0.94, "Si": 0.0, "Hf": 0.06, "Sn": 0.0, "W": 0.0}, "lowest_empty_state_shares": {"O": 0.43, "Si": 0.0, "Hf": 0.03, "Sn": 0.1, "W": 0.43}, "threshold_shift_V": -0.928, "largest_force_left_eV_per_angstrom": 0.103, "dopants": {"Sn": {"effective_coordination_number": 4.83, "oxygen_bond_angstrom": 2.004, "share_of_its_oxygens_on_Si": 0.26, "share_of_its_oxygens_on_Hf": 0.3}, "W": {"effective_coordination_number": 4.27, "oxygen_bond_angstrom": 1.821, "share_of_its_oxygens_on_Si": 0.04, "share_of_its_oxygens_on_Hf": 0.43}}, "Si_O_Si_bridges": 44, "oxygens_on_one_Si": 8, "O_O_bonds": 0}, "structure_from_the_learned_potentials": {"cell_angstrom": [10.5, 10.5, 32.0], "elements": "O O Si O O O O Si Si O O Si O O O Si O O Si Si Si O O Si O O O Si O O Si Si O O O O O Si Si O O O Si Si O O Si O O Si O O O O O O O O O Si O Si Si O O O O Si Si O O Si Hf O O O Hf Hf O O O Hf O Hf O Hf Hf O O Hf Hf O O O O Hf O O O O Hf Hf O Hf Hf O O O O O O O O O Hf Hf Hf Hf O O O O O Hf O O Hf O O O O Hf O O O Hf Hf O O O Hf O O O O O Sn W O Sn O Sn O W O O O O O O O O Sn O O O O O O O W O O O O O O O Sn W W O O Sn O W", "tags": "100010111010110001101101111100110011101101010001000101011110010100001000112212121111212222222122211212122112112211121222122111111112122211221221111111111111111111111111111111111111111111", "positions_angstrom": [[9.894, 3.204, 10.253], [0.514, 7.755, 8.111], [7.578, 5.099, 6.15], [5.448, 2.96, 7.504], [9.72, 4.87, 15.49], [6.96, 9.418, 5.932], [10.101, 5.268, 12.193], [9.474, 4.7, 10.782], [2.631, 0.54, 9.561], [1.35, 4.02, 5.565], [7.911, 1.885, 12.889], [0.034, 3.964, 6.55], [1.288, 1.419, 9.78], [6.089, 10.186, 17.508], [3.249, 5.728, 5.795], [6.077, 6.374, 8.403], [7.47, 6.648, 5.576], [9.813, 5.927, 9.758], [10.189, 1.585, 10.037], [3.808, 7.034, 6.56], [4.422, 4.128, 11.412], [4.621, 9.103, 12.641], [5.039, 7.69, 5.731], [8.13, 8.502, 11.548], [1.509, 7.019, 12.102], [7.761, 9.128, 10.093], [6.396, 0.93, 10.737], [6.763, 5.839, 11.332], [6.71, 7.757, 7.836], [0.316, 5.029, 7.741], [6.536, 10.175, 9.739], [4.333, 9.866, 14.053], [4.504, 6.445, 7.933], [2.979, 3.756, 7.636], [5.721, 5.217, 19.648], [3.106, 10.354, 10.96], [7.882, 4.717, 11.024], [4.164, 3.02, 8.461], [10.47, 6.842, 12.519], [9.648, 7.956, 11.671], [4.05, 3.232, 5.313], [1.921, 6.083, 9.578], [5.555, 2.891, 5.897], [8.879, 0.595, 12.719], [9.461, 0.794, 8.743], [3.743, 1.508, 8.869], [9.966, 0.881, 7.214], [5.215, 9.26, 9.948], [0.534, 10.145, 6.901], [2.902, 4.169, 6.045], [2.411, 9.718, 8.641], [6.118, 6.326, 9.961], [6.595, 4.036, 5.385], [5.599, 5.042, 12.089], [0.008, 2.388, 6.937], [7.933, 9.772, 12.529], [4.832, 8.913, 15.324], [3.075, 4.992, 11.62], [3.61, 7.566, 10.829], [0.559, 6.25, 8.752], [9.084, 4.483, 5.984], [4.107, 9.065, 11.102], [1.488, 8.949, 7.555], [4.567, 3.844, 9.808], [8.576, 0.774, 6.404], [6.12, 1.372, 5.722], [6.996, 5.216, 7.685], [7.029, 0.372, 6.658], [2.539, 6.399, 11.039], [2.605, 8.134, 6.669], [6.599, 0.377, 8.283], [6.583, 7.89, 6.212], [4.344, 0.273, 22.501], [8.507, 8.972, 22.973], [6.578, 5.538, 26.679], [1.659, 0.29, 24.873], [4.201, 3.594, 22.527], [2.77, 9.037, 25.155], [0.326, 2.096, 15.766], [9.436, 3.788, 24.675], [8.577, 7.302, 20.894], [2.042, 9.023, 20.861], [5.723, 8.926, 22.834], [9.504, 3.719, 22.519], [4.135, 2.04, 26.644], [4.644, 6.848, 19.097], [0.183, 0.286, 26.261], [4.189, 0.29, 24.679], [9.384, 2.039, 26.635], [2.773, 2.039, 25.164], [8.02, 5.537, 25.152], [9.382, 5.542, 26.631], [6.579, 9.033, 26.68], [3.083, 2.005, 23.024], [1.326, 2.038, 26.687], [5.434, 0.284, 26.264], [4.186, 3.787, 24.68], [8.226, 2.069, 23.074], [8.43, 0.432, 21.182], [6.905, 3.785, 24.873], [4.535, 7.32, 22.615], [5.433, 7.284, 26.258], [3.402, 7.139, 20.881], [5.434, 3.786, 26.265], [8.021, 2.037, 25.157], [8.291, 5.678, 22.97], [0.582, 9.88, 21.803], [1.656, 3.788, 24.874], [10.276, 3.612, 20.415], [7.835, 3.849, 21.209], [9.433, 7.286, 24.668], [6.906, 0.286, 24.87], [0.259, 5.284, 22.531], [0.865, 4.245, 17.551], [6.942, 1.956, 21.413], [0.181, 3.787, 26.263], [9.321, 7.743, 18.702], [2.77, 5.539, 25.158], [1.325, 5.54, 26.681], [9.437, 0.291, 24.673], [8.196, 9.344, 19.357], [4.184, 7.285, 24.674], [6.578, 2.034, 26.684], [7.182, 9.146, 21.371], [5.924, 0.186, 21.103], [3.749, 5.232, 18.095], [9.836, 0.545, 22.645], [5.57, 2.048, 22.891], [5.281, 0.669, 14.068], [2.222, 5.018, 15.252], [2.597, 10.249, 17.23], [0.181, 7.287, 26.255], [3.111, 8.954, 22.934], [1.652, 7.288, 24.863], [4.136, 9.035, 26.63], [8.02, 9.036, 25.15], [7.085, 5.704, 21.142], [10.256, 1.125, 19.36], [6.904, 7.287, 24.862], [1.327, 9.034, 26.68], [9.711, 7.191, 22.604], [9.385, 9.038, 26.625], [4.134, 5.54, 26.635], [5.67, 3.142, 17.853], [5.588, 5.51, 22.43], [1.004, 7.459, 21.784], [6.018, 1.58, 12.532], [6.28, 8.842, 16.496], [0.602, 8.808, 19.061], [1.868, 0.767, 15.6], [0.539, 9.722, 16.169], [9.152, 9.759, 15.624], [0.862, 5.886, 19.625], [1.79, 8.645, 17.459], [7.441, 1.861, 19.336], [5.173, 2.874, 20.649], [3.268, 0.011, 20.862], [3.087, 2.791, 18.454], [4.481, 2.737, 12.214], [10.344, 7.214, 14.099], [2.316, 7.646, 16.079], [9.786, 0.277, 14.022], [2.694, 3.848, 16.748], [3.089, 5.562, 23.089], [7.994, 2.687, 15.393], [8.298, 8.31, 17.017], [9.798, 0.813, 11.396], [5.791, 7.404, 17.551], [5.979, 7.566, 20.612], [2.759, 10.183, 14.223], [4.587, 3.631, 19.061], [3.073, 8.162, 18.672], [7.246, 7.21, 12.046], [8.753, 0.577, 17.124], [0.201, 7.237, 17.221], [9.049, 3.369, 17.902], [8.805, 5.75, 18.886], [7.336, 9.348, 15.03], [0.757, 6.253, 15.548], [9.43, 3.209, 16.129], [8.666, 0.648, 18.943], [0.265, 2.232, 22.621], [3.131, 4.232, 20.851], [1.914, 5.684, 21.42], [3.092, 2.29, 15.646], [10.24, 4.589, 18.979]]}, "structure_after_r2SCAN": {"cell_angstrom": [10.5, 10.5, 32.0], "elements": "O O Si O O O O Si Si O O Si O O O Si O O Si Si Si O O Si O O O Si O O Si Si O O O O O Si Si O O O Si Si O O Si O O Si O O O O O O O O O Si O Si Si O O O O Si Si O O Si Hf O O O Hf Hf O O O Hf O Hf O Hf Hf O O Hf Hf O O O O Hf O O O O Hf Hf O Hf Hf O O O O O O O O O Hf Hf Hf Hf O O O O O Hf O O Hf O O O O Hf O O O Hf Hf O O O Hf O O O O O Sn W O Sn O Sn O W O O O O O O O O Sn O O O O O O O W O O O O O O O Sn W W O O Sn O W", "tags": "100010111010110001101101111100110011101101010001000101011110010100001000112212121111212222222122211212122112112211121222122111111112122211221221111111111111111111111111111111111111111111", "positions_angstrom": [[9.917, 3.206, 10.263], [0.514, 7.755, 8.111], [7.578, 5.099, 6.15], [5.448, 2.96, 7.504], [9.846, 4.875, 15.532], [6.96, 9.418, 5.932], [10.174, 5.271, 12.194], [9.509, 4.705, 10.798], [2.638, 0.534, 9.564], [1.35, 4.02, 5.565], [7.925, 1.878, 12.958], [0.034, 3.964, 6.55], [1.29, 1.4, 9.797], [6.168, 10.239, 17.509], [3.249, 5.728, 5.795], [6.077, 6.374, 8.403], [7.47, 6.648, 5.576], [9.817, 5.932, 9.764], [10.192, 1.581, 10.047], [3.808, 7.034, 6.56], [4.449, 4.134, 11.408], [4.576, 9.064, 12.684], [5.039, 7.69, 5.731], [8.171, 8.504, 11.565], [1.564, 7.046, 12.089], [7.829, 9.146, 10.105], [6.494, 0.972, 10.731], [6.79, 5.84, 11.336], [6.71, 7.757, 7.836], [0.316, 5.029, 7.741], [6.597, 10.192, 9.753], [4.369, 9.864, 14.085], [4.504, 6.445, 7.933], [2.979, 3.756, 7.636], [5.839, 5.207, 19.755], [3.132, 10.352, 10.958], [7.922, 4.723, 11.069], [4.164, 3.02, 8.461], [10.541, 6.842, 12.549], [9.683, 7.951, 11.731], [4.05, 3.232, 5.313], [1.923, 6.081, 9.576], [5.555, 2.891, 5.897], [8.898, 0.594, 12.756], [9.461, 0.794, 8.743], [3.743, 1.508, 8.869], [9.966, 0.881, 7.214], [5.287, 9.283, 10.024], [0.534, 10.145, 6.901], [2.902, 4.169, 6.045], [2.411, 9.718, 8.641], [6.143, 6.305, 9.959], [6.595, 4.036, 5.385], [5.626, 5.041, 12.093], [0.008, 2.388, 6.937], [7.959, 9.765, 12.553], [4.897, 8.929, 15.36], [3.108, 5.007, 11.614], [3.645, 7.574, 10.781], [0.559, 6.25, 8.752], [9.084, 4.483, 5.984], [4.131, 9.065, 11.123], [1.488, 8.949, 7.555], [4.578, 3.842, 9.806], [8.576, 0.774, 6.404], [6.12, 1.372, 5.722], [6.996, 5.216, 7.685], [7.029, 0.372, 6.658], [2.576, 6.41, 11.019], [2.605, 8.134, 6.669], [6.599, 0.377, 8.283], [6.583, 7.89, 6.212], [4.495, 0.247, 22.609], [8.675, 8.944, 23.082], [6.768, 5.494, 26.793], [1.848, 0.246, 24.987], [4.363, 3.561, 22.644], [2.96, 8.993, 25.269], [0.435, 2.073, 15.821], [9.625, 3.744, 24.789], [8.715, 7.294, 20.998], [2.191, 8.982, 20.966], [5.898, 8.876, 22.95], [9.667, 3.667, 22.62], [4.325, 1.996, 26.757], [4.766, 6.845, 19.194], [0.373, 0.243, 26.374], [4.378, 0.247, 24.793], [9.574, 1.996, 26.748], [2.962, 1.996, 25.278], [8.209, 5.493, 25.265], [9.572, 5.499, 26.744], [6.769, 8.989, 26.794], [3.25, 1.969, 23.13], [1.516, 1.994, 26.801], [5.624, 0.24, 26.378], [4.376, 3.743, 24.794], [8.389, 2.022, 23.178], [8.579, 0.395, 21.26], [7.095, 3.742, 24.986], [4.692, 7.289, 22.726], [5.623, 7.241, 26.372], [3.553, 7.102, 20.989], [5.623, 3.742, 26.379], [8.211, 1.993, 25.271], [8.454, 5.654, 23.072], [0.718, 9.837, 21.889], [1.846, 3.744, 24.988], [10.379, 3.56, 20.487], [7.972, 3.82, 21.327], [9.623, 7.243, 24.782], [7.096, 0.242, 24.984], [0.406, 5.239, 22.603], [0.958, 4.211, 17.596], [7.094, 1.924, 21.52], [0.371, 3.744, 26.377], [9.37, 7.731, 18.748], [2.959, 5.496, 25.271], [1.515, 5.496, 26.795], [9.627, 0.248, 24.786], [8.27, 9.33, 19.422], [4.374, 7.241, 24.787], [6.768, 1.99, 26.798], [7.326, 9.112, 21.48], [6.068, 0.156, 21.228], [3.885, 5.239, 18.194], [9.974, 0.494, 22.743], [5.736, 2.027, 23.001], [5.334, 0.652, 14.046], [2.37, 5.028, 15.356], [2.66, 10.244, 17.381], [0.37, 7.243, 26.369], [3.27, 8.908, 23.037], [1.842, 7.244, 24.977], [4.326, 8.992, 26.744], [8.209, 8.993, 25.263], [7.233, 5.671, 21.243], [10.379, 1.075, 19.405], [7.093, 7.243, 24.976], [1.517, 8.991, 26.794], [9.854, 7.165, 22.703], [9.575, 8.994, 26.739], [4.324, 5.496, 26.749], [5.758, 3.111, 17.963], [5.746, 5.485, 22.534], [1.153, 7.414, 21.886], [6.052, 1.588, 12.519], [6.348, 8.873, 16.53], [0.646, 8.769, 19.136], [1.991, 0.772, 15.751], [0.622, 9.719, 16.257], [9.24, 9.785, 15.684], [1.051, 5.795, 19.707], [1.851, 8.624, 17.572], [7.572, 1.86, 19.447], [5.323, 2.846, 20.761], [3.417, -0.037, 20.981], [3.176, 2.827, 18.6], [4.511, 2.739, 12.21], [10.468, 7.185, 14.137], [2.392, 7.656, 16.171], [9.814, 0.275, 14.054], [2.825, 3.876, 16.875], [3.25, 5.524, 23.196], [8.131, 2.709, 15.469], [8.376, 8.31, 17.054], [9.796, 0.824, 11.417], [5.877, 7.471, 17.655], [6.122, 7.54, 20.712], [2.813, 10.228, 14.314], [4.705, 3.615, 19.194], [3.128, 8.132, 18.797], [7.265, 7.222, 12.034], [8.843, 0.587, 17.191], [0.287, 7.209, 17.296], [9.157, 3.372, 17.978], [8.936, 5.734, 19.007], [7.42, 9.379, 15.09], [0.881, 6.249, 15.606], [9.569, 3.219, 16.203], [8.772, 0.634, 19.018], [0.414, 2.178, 22.708], [3.292, 4.202, 20.973], [2.069, 5.644, 21.526], [3.218, 2.285, 15.816], [10.367, 4.559, 19.067]]}, "run_times": ["melt and quench of 2 cells with the learned potential PET-MAD, 64 runs (186 atoms): 2,515 to 9,291 s each on 4 vCPUs (AMD EPYC, Intel Xeon).", "r²SCAN relaxation, 127 runs (186 atoms): 167 to 864 s each on 16 vCPUs (AMD EPYC, Intel Xeon).", "HSE06 single point, 4 runs (186 atoms): 613 to 890 s each on 16 vCPUs (AMD EPYC)."]}